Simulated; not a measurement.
{"formula": "Sr3SnRuO7", "space_group": "I4mm", "property": "magnetic ordering temperature, exchange couplings and magnons", "method": {"name": "r²SCAN linear response, with a classical Monte Carlo", "program": "The DFT code and UppASD 6.0.2"}, "notes": ["These values belong to the calculated collinear order, which may well not be the real one, and another order would have others.", "The spins are turned slightly, with all the electrons free to relax, and the energy is mapped on E = −Σ J e·e over pairs of unit vectors, so a positive J favours parallel spins.", "The Curie–Weiss temperature is much rougher than an ordering temperature, and can have the wrong sign where couplings compete.", "A coupling's neighbours are the number of such pairs that an atom of its first site has, on average.", "An element's sites are numbered as they come in the structure.", "The values leave out spin–orbit coupling.", "The remaining notes are on the crystal's structure and ground state.", "Without a U, r²SCAN can turn an insulating oxide or halide with moments into a metal.", "The magnetic orders were compared without spin–orbit coupling, which is strong on Ru, and can change which is lowest.", "r²SCAN can give a metal moments that are too large, or that the real one lacks, and can choose the wrong order."], "caution": "Some of these results are doubtful; see the notes after them.", "structure": {"cell": {"a": 3.982, "c": 20.671}, "sites": [["Sr", "2a", 0, 0, 0], ["Sr", "2a", 0, 0, 0.1806], ["Sr", "2a", 0, 0, 0.3709], ["Sn", "2a", 0, 0, 0.7823], ["Ru", "2a", 0, 0, 0.5844], ["O", "2a", 0, 0, 0.4879], ["O", "2a", 0, 0, 0.6823], ["O", "2a", 0, 0, 0.8823], ["O", "4b", 0, 0.5, 0.086], ["O", "4b", 0, 0.5, 0.2804]], "relaxed_in": "r²SCAN", "starting_structure": "a calculated one, made by putting other elements into a structure from the Materials Project or the Crystallography Open Database and relaxing it with the learned potential PET-OMat"}, "values": {"curie_temperature_K": 83, "mean_field_temperature_K": 470, "curie_weiss_temperature_K": 470, "model_keeps_the_order": true, "magnon_bandwidth_meV": 366, "mean_spins_with_what_they_induce_μB": {"Ru": 2.05}, "chief_couplings": [{"pair": "Ru–Ru", "distance_Å": 3.98, "neighbours": 4, "J_meV": 43.8}, {"pair": "Ru–Ru", "distance_Å": 5.63, "neighbours": 4, "J_meV": -5.9}, {"pair": "Ru–Ru", "distance_Å": 7.96, "neighbours": 4, "J_meV": -10.8}, {"pair": "Ru–Ru", "distance_Å": 8.91, "neighbours": 8, "J_meV": 1.4}]}, "ground_state": {"method": "r²SCAN", "program": "dft", "energy_above_hull_meV_per_atom": 32, "magnetic_order": "ferromagnetic", "kind_of_order_is_decided_in_this_method": false}, "notes_on_the_results": {"notes": ["An oxide or a halide without a gap is often a false metal, whose couplings can be far from the real crystal's.", "In this calculation it is a metal. The moment on O4 (0.20 μB) counts as induced, and not as a spin. Induced moments are by Hirshfeld's partitioning.", "All of one atom's couplings add up to: Ru +121 meV. The model fades them out between 12 and 24 Å, and each sum is of the faded ones, though the chief couplings are given whole.", "This order isn't quite stable in the model, but cooling it in UppASD finds nothing that is lower by a thousandth of its energy.", "In one direction its order has next to no stiffness, since its layers or chains are hardly coupled or since couplings cancel, and a lone layer or chain of such spins never quite orders. So the Monte Carlo's figure is only an estimate: the temperature at which the order spreads across the finite sample that was simulated, or across one of its layers. Whether and where the real crystal orders would depend on its anisotropy and on quantum fluctuations, which are left out. Couplings that oppose this order cancel 36% of those that favour it. The Monte Carlo's figure is sensitive to errors in that share.", "The magnons are from linear spin-wave theory without anisotropy, and some spins twist almost freely, at least in one direction, so no stiffness is given for the long waves. The higher magnons would be broadened by the electrons' spin flips.", "The response is on a k-mesh of 675 points, with a smearing of 0.1 eV.", "A metal's distant couplings converge slowly. In our test on 142 metals of up to 16 atoms, by the force theorem, a k-mesh 1.5 times as fine, with the couplings faded out by 36 Å, changed the mean-field temperature by a median 1%. It changed those stiffnesses and magnon speeds that we would give as values by a median 3%, and one in ten by over 14%, and it reversed the order's stability against small turns in 9 of the metals.", "The remaining notes are on the crystal's structure and ground state.", "The magnetic order is undecided, since the lowest states are too close to rank with confidence."]}, "run_times": {"this_property": ["r²SCAN single point (12 atoms, 100 k-points, spin-polarised, light settings): 17 s on 4 vCPUs (AMD EPYC).", "r²SCAN single point with exchange couplings (12 atoms, 675 k-points, spin-polarised): 4.6 min on 8 vCPUs (Intel Xeon).", "UppASD, classical Heisenberg Monte Carlo temperature scan with the model's ground state and spin waves (1 spin and 173 couplings per cell, supercells of some thousands of spins): 6.8 min on 2 vCPUs (AMD EPYC).", "UppASD, classical Heisenberg Monte Carlo temperature scan with the model's ground state and spin waves, repeated with runs 16 times as long (1 spin and 173 couplings per cell, supercells of some thousands of spins): 44 min on 4 vCPUs (AMD EPYC).", "Together these used 3.8 vCPU-hours."]}}